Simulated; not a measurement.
{"formula": "Ba2MnCl6", "space_group": "P2_1/c", "property": "relaxed structure and formation energy", "method": {"name": "r²SCAN+U+rVV10 (U = 1.7 eV on Mn)", "program": "dft", "known_error": "On oxides and halides with a U in our tests, it missed measured formation enthalpies by 0.03 eV per atom and volumes by 2% on average. Its competing phases and elements may have used any of our builds. Put on one zero, their energies agreed within 0.13 meV per atom in nine of ten, but about one magnetic run in fifty ended in another state."}, "notes": ["A learned potential took the relaxation's first steps, and DFT finished it. No distortion of lower symmetry was looked for, except any that an order of spins or orbitals brings, so the crystal may be unstable against one.", "The hull is built from a list of measured and predicted phases of these elements, in the same method. Most of those were relaxed by a learned potential and then loosely by DFT, which in a few left the potential's cell as it was.", "The energies of the metals with a U, and of O₂, F₂ and Cl₂, each have a shift that is fitted to measured formation enthalpies.", "A label such as Cl1 counts that element's sites, in the structure's order.", "The formation energy is relative to bcc Ba, Mn's fitted energy and Cl₂'s fitted energy.", "Our list of phases has no other structure of this formula, so none was compared.", "In our tests on five chlorides and bromides, the gap in r²SCAN with a U was up to 1.5 eV too narrow.", "r²SCAN+U+rVV10 can choose the wrong magnetic order, or give one to a crystal that really has none."], "values": {"formation_energy_eV_per_atom": -2.511, "energy_above_hull_meV_per_atom": 4, "band_gap_eV": 4.35, "gap_is_direct": true, "least_direct_gap_eV": 4.35, "density_g_per_cm3": 3.62, "volume_Å3_per_atom": 27.63, "magnetic_order": "antiferromagnetic", "kind_of_order_is_decided_in_this_method": true, "net_moment_μB_per_formula_unit": 0.0, "dimensions_of_bonding": 3, "is_polar": false, "nearest_neighbours_Å": {"Mn–Cl": 2.49, "Ba–Cl": 3.09}, "neighbours": {"Ba": "9 Cl (8 at 3.09 to 3.24 and 1 at 3.69 Å)", "Mn": "6 Cl (2 at 2.49, 2 at 2.54 and 2 at 2.59 Å) [MnCl₆ octahedron, angles 85 to 95°]", "Cl1": "1 Mn at 2.49 Å and 3 Ba (1 at 3.11, 1 at 3.14 and 1 at 3.69 Å)", "Cl2": "1 Mn at 2.59 Å and 3 Ba (1 at 3.16, 1 at 3.21 and 1 at 3.23 Å)", "Cl3": "1 Mn at 2.54 Å and 3 Ba (1 at 3.09, 1 at 3.17 and 1 at 3.24 Å)"}, "shortest_distances_of_other_pairs_Å": {"Ba–Mn": 3.92}, "lowest_mixture_of_other_formulas": [{"formula": "BaCl2", "space_group": "Pnma", "share_of_atoms": 0.667, "formation_energy_eV_per_atom": -2.955, "structure_is_from": "the Materials Project"}, {"formula": "MnCl2", "space_group": "R-3m", "share_of_atoms": 0.333, "formation_energy_eV_per_atom": -1.635, "structure_is_from": "the Materials Project"}], "energy_above_that_mixture_meV_per_atom": 4}, "structure": {"cell": {"a": 6.53, "b": 7.963, "c": 11.389, "beta": 122.87}, "sites": [["Ba", "4e", 0.2865, 0.1037, 0.7406], ["Mn", "2a", 0, 0, 0], ["Cl", "4e", 0.1653, 0.0219, 0.2548], ["Cl", "4e", 0.207, 0.7087, 0.0494], ["Cl", "4e", 0.3698, 0.1629, 0.0448]], "relaxed_in": "r²SCAN+U+rVV10 (U = 1.7 eV on Mn)", "before_relaxation": {"source": "a calculated one from the Alexandria database", "space_group": "P2_1/c", "cell": {"a": 6.822, "b": 8.069, "c": 11.646, "beta": 123.76}, "sites": [["Ba", "4e", 0.2807, 0.106, 0.7428], ["Mn", "2a", 0, 0, 0], ["Cl", "4e", 0.1467, 0.0263, 0.2482], ["Cl", "4e", 0.2074, 0.7105, 0.054], ["Cl", "4e", 0.3617, 0.1573, 0.0485]]}}, "notes_on_the_results": {"notes": ["The lowest orders that were compared lie within 1 meV per magnetic atom of each other, so in this method the crystal would order only below about 10 K, if at all, unless other pairs of spins couple more strongly.", "Through its 9 Cl, Ba shares faces with 2 Ba and 2 Mn, edges with 2 Ba and 1 Mn, and corners with 8 Ba and 1 Mn. Through its 6 Cl, Mn shares faces with 4 Ba, edges with 2 Ba, and corners with 2 Ba.", "The relaxed crystal is itself among the listed phases, one from Alexandria.", "Occupations of the d shells' natural orbitals, out of 1 for each spin, with U = 1.7 eV on Mn: Mn, majority 1.00 × 4, 0.99 and minority 0.11, 0.09, 0.03 × 2, 0.02.", "The band gap is direct, at the zone-boundary point k = (0.5, 0, 0). The valence bands are as high at the zone-boundary point k = (0, 0.5, 0.5), to within 0.01 eV. Here k is in the reciprocal axes of the conventional cell."]}, "run_times": {"relaxation_and_ground_state": ["The learned potential PET-OMat, first guess at the structure, which DFT may not use (18 atoms): 12 s on 4 vCPUs (AMD EPYC).", "r²SCAN+U+rVV10 single point, 8 runs (spin-polarised): from 6 s (18 atoms, 12 k-points, light settings) to 27 s (18 atoms, 80 k-points) on 16 vCPUs (Intel Xeon), summing to 1.9 min.", "r²SCAN+U+rVV10 single point, 4 runs (18 atoms, spin-polarised, light settings): from 23 s (16 k-points) to 38 s (18 k-points) on 4 vCPUs (Intel Xeon), summing to 2.0 min.", "r²SCAN+U+rVV10 relaxation (18 atoms, 24 k-points, spin-polarised, 5 steps): 21 s on 16 vCPUs (Intel Xeon).", "r²SCAN+U+rVV10 single point with band energies, 3 runs (18 atoms, 80 k-points, spin-polarised): from 36 s (bands at 83 k-points) to 59 s (bands at 107 k-points) on 16 vCPUs (Intel Xeon), summing to 2.4 min.", "Together these used 84 vCPU-minutes."]}}